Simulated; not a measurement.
{"formula": "BaAgScSe3", "space_group": "P2_1/m", "property": "point defect", "of": {"defect": "Gd on Ag's site"}, "method": {"name": "r²SCAN+rVV10 supercell at one k-point, searched from several starting structures in PBEsol, corrected for its size, and set against HSE06's band edges, with the 4f electrons of Gd held in the core, as many as Gd³⁺ has, but put in the valence for a final correction to the energy", "program": "VASP 6.6.1, with our DFT code for the band edges and the permittivity, and pydefect 0.10.1 for the correction", "known_error": "This sort of defect wasn't checked systematically, but donors' levels deeper than 0.1 eV were 0.4 eV from measured ones on average, and anion vacancies' 0.6 eV; any level at which the 4f shell of Gd gains or loses an electron is missing, and so is any charge that needs one; formation energies were 0.5 eV off for Schottky and Frenkel pairs, nearly all in halides, and a like calculation of neutral oxygen vacancies was 0.8 eV off. The correction for Gd's 4f electrons hasn't been checked against measurement."}, "notes": ["Charges from +2 to 0 were calculated, in a supercell of 48 atoms whose images lie 10.5 Å apart. There, at one mean-value k-point, away from Γ, VASP relaxed ten defect structures with PBEsol, and then, with r²SCAN+rVV10, the best at each charge that the defect held. A relaxation stops, often at its first step in the second functional, once it is predicted to gain under 4 meV more in the first or 8 meV in the second, and that gain is counted. One that runs out of steps may have up to 50 meV left. The size correction (after Kumagai and Oba) uses a static permittivity of 13.0 to 18.9 by axis.", "Only the nearest neighbours are listed, so longer bonds may be left out.", "The remaining notes are on the crystal's structure and ground state.", "r²SCAN+rVV10 puts Cu's and Ag's filled d levels too high, so such a compound's gap is typically 0.6 to 1.1 eV too narrow, and can close."], "caution": "Some of these results are doubtful; see the notes after them.", "structure": {"cell": {"a": 8.223, "b": 4.133, "c": 9.457, "beta": 107.6}, "sites": [["Ag", "2e", 0.0871, 0.25, 0.0933], ["Ba", "2e", 0.2249, 0.25, 0.7607], ["Sc", "2e", 0.6813, 0.25, 0.6533], ["Se", "2e", 0.1038, 0.25, 0.3732], ["Se", "2e", 0.544, 0.25, 0.3568], ["Se", "2e", 0.7278, 0.25, 0.9533]], "relaxed_in": "r²SCAN+rVV10", "starting_structure": "a calculated one from the Alexandria database"}, "values": {"host_band_gap_eV": 1.41, "stable_charges": [2, 1, 0], "further_charges_may_be_stable": true, "transition_levels": [{"charges": "+2/+1", "above_valence_band_eV": 1.3, "below_conduction_band_eV": 0.11, "kind": "shallow donor"}, {"charges": "+1/0", "above_valence_band_eV": 1.39, "below_conduction_band_eV": 0.03, "kind": "shallow donor"}], "formation_energy_with_fermi_level_at_valence_band_top_eV": {"+2": 1.85, "+1": 3.15, "0": 4.54}, "formation_energy_with_fermi_level_in_mid_gap_eV": 3.26, "growth_for_these_energies": {"favours_the_defect": "most", "chemical_potentials_from_elements_at_0_K_eV": {"Gd": -5.07, "Ag": 0.0}, "in_equilibrium_with": ["elemental Ag", "solid BaSc₂Se₄ (structure by analogy)", "solid BaSe from the Materials Project", "solid BaGdAgSe₃ (structure by analogy)"]}}, "ground_state": {"method": "r²SCAN+rVV10", "program": "our DFT code", "energy_above_hull_meV_per_atom": 0, "magnetic_order": "none"}, "notes_on_the_results": {"notes": ["Aligned by the mean electrostatic potential, HSE06's valence-band top lies 0.29 eV below r²SCAN+rVV10's, and its conduction-band bottom 0.25 eV above r²SCAN+rVV10's, whose gap is 0.87 eV with the supercell's settings. Unless it is said below, a deep level stays put while those edges move, so its depth changes by that edge's shift.", "The level (+2/+1) is shallow: no deeper state of its electron was found by a search that began in PBEsol, and a hydrogen-like model with a calculated band mass of 0.52 free-electron masses binds it by roughly 0.11 eV. The level (+1/0) is shallow: no deeper state of its electron was found by a search that began in PBEsol, and a hydrogen-like model with a calculated band mass of 0.52 free-electron masses binds it by roughly 0.026 eV.", "At a charge of +2, it has 4 Se at 2.66 to 2.83 Å and 2 Ag at 3.08 Å, where Ag had 4 Se at 2.61 to 2.85 Å and 2 Ag at 2.81 Å, and lies 0.3 Å off the site.", "The 4f electrons of Gd are held in the core, so any band edge, level or trapping that they would bring is left out. But the competing phases have those electrons in the valence. So VASP repeated the finished supercell that way at a charge of +2, with the atoms held and seven more unpaired electrons, and likewise the ferromagnetic metal. That moved the formation energy by +0.22 eV at +2, which the energies here include. The change at +2 is taken to hold at charges of +1 and 0 too, where Gd's own state is much the same. No run was made at a negative charge, since the search stops where PBEsol shows no level of the defect's own for more electrons, so such a state isn't ruled out.", "Another form of this crystal is 4 meV per atom lower, so this one may be unstable to a distortion that this supercell can't hold."]}, "run_times": {"this_property": ["Our DFT code, r²SCAN single point, 2 runs (12 atoms): 12 s (36 k-points) and 22 s (120 k-points) on 4 vCPUs (AMD EPYC).", "Our DFT code, r²SCAN single point with band energies (12 atoms, 80 k-points, bands at 141 k-points): 20 s on 16 vCPUs (AMD EPYC).", "Our DFT code, r²SCAN single point with band energies (12 atoms, 80 k-points, bands at 21 k-points): 25 s on 4 vCPUs (AMD EPYC).", "Our DFT code, HSE06 single point with band energies (12 atoms, 48 k-points, bands at 1 k-point): 3.1 min on 16 vCPUs (AMD EPYC).", "Our DFT code, r²SCAN single point with band energies (12 atoms, 70 k-points, bands at 4 k-points): 17 s on 4 vCPUs (AMD EPYC).", "Our DFT code, r²SCAN DFPT Γ-point phonons, permittivity and Born charges with their ground state (12 atoms, 80 k-points, further k-points of its own for the field's response): 2.4 min on 16 vCPUs (AMD EPYC).", "pydefect, finite-size charge corrections, 8 runs: 2 to 3 s each on 4 vCPUs (AMD EPYC), summing to 19 s.", "Its runs, timed or not, include those on the perfect crystal, and any on an element, but not those behind its hull of competing phases."]}}